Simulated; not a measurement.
{"series": "The ions of SeMe₂₋ₙPhₙ, in the gas", "what_changes": "the number of Me ligands that Ph replaces, n", "about": "These values are gathered from the members' own records, and the series may have further members that aren't given here. A pair of members is compared in the methods that have both. The methods disagree on it if two put it in opposite orders, each by more than any stated margin, and it's otherwise too close to tell if one is within that margin. Signs are counted likewise. A percentage is null where the mean size is within the margin. Agreement between methods doesn't show that they're right.", "quantities": [{"quantity": "the vertical ionisation energy, in eV", "methods_and_checks": ["Single points in PySCF, in a triple-zeta basis with diffuse functions (quadruple zeta for CCSD(T)), on ωB97X-D3(BJ) structures, with a shared spin–orbit shift and, unless the value is vertical, zero-point energy. A member may never have been made. The check that follows covers only the members that are marked as within it. On 58 measured vertical ionisation energies of main-group molecules (all closed-shell, and mostly halides, hydrides and organics), ωB97M-V is off by a mean of 0.14 eV (1.3%), which passes the limit of 3% that was set beforehand, as do its trends."], "members": [{"member": "SeMe2", "note": "It's within the check.", "ωB97M-V": 8.28, "PBE0-D3(BJ)": 8.22, "r²SCAN-D4": 8.19, "B2GP-PLYP-D3(BJ)": 8.27, "CCSD(T)": 8.37}, {"member": "SeMePh", "ωB97M-V": 7.78, "PBE0-D3(BJ)": 7.64, "r²SCAN-D4": 7.58, "B2GP-PLYP-D3(BJ)": 7.76, "CCSD(T)": 7.86}, {"member": "SePh2", "ωB97M-V": 7.72, "PBE0-D3(BJ)": 7.52, "r²SCAN-D4": 7.43, "B2GP-PLYP-D3(BJ)": 7.67}], "agreement": {"margin": 0.05, "all methods": {"on_each_member's_sign": {"agree": 3, "disagree": 0}, "on_each_pair's_order": {"agree": 3, "disagree": 0}}, "PBE0-D3(BJ) against ωB97M-V": {"on_each_member's_sign": {"agree": 3, "disagree": 0}, "on_each_pair's_order": {"agree": 3, "disagree": 0}, "mean_difference": -0.133, "mean_absolute_difference_as_percent_of_the_mean_size": 1.7, "mean_absolute_difference_in_changes_between_members_as_percent_of_their_mean_size": 25.0}, "r²SCAN-D4 against ωB97M-V": {"on_each_member's_sign": {"agree": 3, "disagree": 0}, "on_each_pair's_order": {"agree": 3, "disagree": 0}, "mean_difference": -0.193, "mean_absolute_difference_as_percent_of_the_mean_size": 2.4, "mean_absolute_difference_in_changes_between_members_as_percent_of_their_mean_size": 35.7}, "B2GP-PLYP-D3(BJ) against ωB97M-V": {"on_each_member's_sign": {"agree": 3, "disagree": 0}, "on_each_pair's_order": {"agree": 3, "disagree": 0}, "mean_difference": -0.0267, "mean_absolute_difference_as_percent_of_the_mean_size": 0.3, "mean_absolute_difference_in_changes_between_members_as_percent_of_their_mean_size": 7.1}, "CCSD(T) against ωB97M-V": {"on_each_member's_sign": {"agree": 2, "disagree": 0}, "on_each_pair's_order": {"agree": 1, "disagree": 0}, "mean_difference": 0.085, "mean_absolute_difference_as_percent_of_the_mean_size": 1.1, "mean_absolute_difference_in_changes_between_members_as_percent_of_their_mean_size": 2.0}}}, {"quantity": "the adiabatic ionisation energy, in eV", "methods_and_checks": ["Single points in PySCF, in a triple-zeta basis with diffuse functions (quadruple zeta for CCSD(T)), on ωB97X-D3(BJ) structures, with a shared spin–orbit shift and, unless the value is vertical, zero-point energy. A member may never have been made. Each ion has the lowest form that any start reached. Other isomers weren't searched for, and may lie lower. The check that follows covers only the members that are marked as within it. On 34 measured adiabatic ionisation energies of main-group molecules (mostly small hydrides, halides and alkyls, and none of Ga, In, Sn or Zn), ωB97M-V is off by a mean of 0.16 eV (1.6%), which passes the limit of 3% that was set beforehand, as do its trends."], "members": [{"member": "SeMe2", "ωB97M-V": 8.22, "PBE0-D3(BJ)": 8.15, "r²SCAN-D4": 8.13, "B2GP-PLYP-D3(BJ)": 8.21, "CCSD(T)": 8.31}, {"member": "SeMePh", "ωB97M-V": 7.69, "PBE0-D3(BJ)": 7.56, "r²SCAN-D4": 7.52, "B2GP-PLYP-D3(BJ)": 7.71, "CCSD(T)": 7.79}, {"member": "SePh2", "ωB97M-V": 7.56, "PBE0-D3(BJ)": 7.36, "r²SCAN-D4": 7.28, "B2GP-PLYP-D3(BJ)": 7.54}], "agreement": {"margin": 0.05, "all methods": {"on_each_member's_sign": {"agree": 3, "disagree": 0}, "on_each_pair's_order": {"agree": 3, "disagree": 0}}, "PBE0-D3(BJ) against ωB97M-V": {"on_each_member's_sign": {"agree": 3, "disagree": 0}, "on_each_pair's_order": {"agree": 3, "disagree": 0}, "mean_difference": -0.133, "mean_absolute_difference_as_percent_of_the_mean_size": 1.7, "mean_absolute_difference_in_changes_between_members_as_percent_of_their_mean_size": 19.7}, "r²SCAN-D4 against ωB97M-V": {"on_each_member's_sign": {"agree": 3, "disagree": 0}, "on_each_pair's_order": {"agree": 3, "disagree": 0}, "mean_difference": -0.18, "mean_absolute_difference_as_percent_of_the_mean_size": 2.3, "mean_absolute_difference_in_changes_between_members_as_percent_of_their_mean_size": 28.8}, "B2GP-PLYP-D3(BJ) against ωB97M-V": {"on_each_member's_sign": {"agree": 3, "disagree": 0}, "on_each_pair's_order": {"agree": 3, "disagree": 0}, "mean_difference": -0.00333, "mean_absolute_difference_as_percent_of_the_mean_size": 0.2, "mean_absolute_difference_in_changes_between_members_as_percent_of_their_mean_size": 6.1}, "CCSD(T) against ωB97M-V": {"on_each_member's_sign": {"agree": 2, "disagree": 0}, "on_each_pair's_order": {"agree": 1, "disagree": 0}, "mean_difference": 0.095, "mean_absolute_difference_as_percent_of_the_mean_size": 1.2, "mean_absolute_difference_in_changes_between_members_as_percent_of_their_mean_size": 1.9}}}, {"quantity": "the peak of the total cross section for ionisation by electrons, in Å²", "methods_and_checks": ["The binary-encounter-Bethe (BEB) model, on PySCF's Hartree–Fock orbitals with its threshold moved to DFT's ionisation energy, or on G₀W₀'s levels from ωB97X-D3(BJ). Both have core potentials beyond Ne. On 13 measured peak cross sections of main-group molecules (etchants, CO2 and halides of Si, Ga, Ge and Sn), BEB on Hartree–Fock's levels is off by a mean of 1.54 Å² (20.6%), and it misses the limits that were set beforehand (20% in values, 50% in their differences, and 85% of those with the right sign). On those 13, BEB on G₀W₀'s levels is off by 22.7%, and misses the limits too. On 7 more (alcohols, oxides of nitrogen and C2H2), which are too few to judge, the two are off by 12.5% and 20.6%, or 16.1% and 19.5% with a rough value for SiMe4."], "members": [{"member": "SeMe2", "BEB on Hartree–Fock's levels": 10.4, "BEB on G₀W₀'s levels": 11.2}, {"member": "SeMePh", "BEB on Hartree–Fock's levels": 19.6, "BEB on G₀W₀'s levels": 21.9}, {"member": "SePh2", "BEB on Hartree–Fock's levels": 28.9, "BEB on G₀W₀'s levels": 32.7}], "agreement": {"BEB on G₀W₀'s levels against BEB on Hartree–Fock's levels": {"on_each_member's_sign": {"agree": 3, "disagree": 0}, "on_each_pair's_order": {"agree": 3, "disagree": 0}, "mean_difference": 2.3, "mean_absolute_difference_as_percent_of_the_mean_size": 11.7, "mean_absolute_difference_in_changes_between_members_as_percent_of_their_mean_size": 16.2}}}, {"quantity": "the mean static electronic polarisability, in Å³", "methods_and_checks": ["ωB97M-V without its VV10 term, in PySCF, with all electrons in x2c-TZVPPall and diffuse functions. The polarisability is the electronic part alone, from the dipole in small static fields. The check that follows covers only the members that are marked as within it. On 16 measured polarisabilities (of hydrides, halides, three metallocenes and OsO4), ωB97M-V is off by a mean of 0.31 Å³ (3.6%), which passes the limit of 6% that was set beforehand, as do its trends."], "members": [{"member": "SeMe2", "ωB97M-V": 8.41}, {"member": "SeMePh", "ωB97M-V": 16.9}, {"member": "SePh2", "ωB97M-V": 25.3}]}]}